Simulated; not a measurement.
{"formula": "TeO2", "space_group": "Pmc2_1", "property": "Seebeck coefficient against doping and temperature", "of": {"carriers": "holes"}, "method": {"name": "Boltzmann equation at a constant relaxation time, on r²SCAN's bands with spin–orbit coupling and without rVV10", "program": "The DFT code and BoltzTraP2 26.3.1", "known_error": "In our only tests with gaps over 1 eV in r²SCAN, on three oxides and TiCoSb, whose gaps reach 2.2 eV, it fell short of all 14 measured coefficients, typically by a third."}, "notes": ["BoltzTraP2 interpolated the bands from 278 k-points that symmetry leaves distinct, and misses further points near the edges by about 1 meV.", "Each mass is that of one parabolic band with as many holes and the same conductivity or Seebeck coefficient.", "The values without an axis are for grains of all orientations side by side.", "While one sign of carrier conducts, the coefficient depends on how the relaxation time changes with energy, and not on its length. The second set of values has scattering in proportion to the density of states, which in doped crystals missed measurements by more, nearly always falling short, and sometimes had the wrong sign.", "The highest power factor is sought among the dopings of 10¹⁷ to 10²¹ per cm³ that give the coefficient the carriers' own sign, and leave the Fermi level within 0.5 eV of the gap.", "Doping only moves the Fermi level in the static crystal's bands, which is crude at 10²¹ per cm³. Phonon drag and polarons are left out, and whether the crystal can be so doped or so heated isn't calculated.", "The remaining notes are on the crystal's structure and ground state.", "The gap in r²SCAN+rVV10 is typically 20 to 30% too narrow, by our tests."], "values": {"net_doping_per_cm3": [1e+18, 1e+19, 1e+20, 1e+21], "seebeck_coefficient_microvolt_per_K": {"300 K": [600, 402, 211, 68], "600 K": [689, 491, 295, 121], "900 K": [741, 542, 346, 160]}, "seebeck_coefficient_with_scattering_by_density_of_states_microvolt_per_K": {"300 K": [543, 347, 163, 32], "600 K": [633, 435, 241, 74], "900 K": [684, 486, 289, 107]}, "seebeck_coefficient_by_axis_microvolt_per_K": {"a": {"300 K": [592, 394, 202, 54], "600 K": [672, 474, 278, 102], "900 K": [724, 526, 329, 147]}, "b": {"300 K": [597, 400, 209, 48], "600 K": [688, 490, 295, 136], "900 K": [773, 575, 380, 214]}, "c": {"300 K": [605, 408, 217, 76], "600 K": [698, 500, 304, 128], "900 K": [746, 547, 350, 161]}}, "conductivity_over_relaxation_time_1e18_per_ohm_m_s": {"300 K": [0.022, 0.22, 2.2, 18], "600 K": [0.019, 0.19, 1.9, 16], "900 K": [0.016, 0.16, 1.6, 14]}, "conductivity_over_relaxation_time_by_axis_1e18_per_ohm_m_s": {"a": {"300 K": [0.024, 0.24, 2.3, 16], "600 K": [0.019, 0.19, 1.8, 14], "900 K": [0.015, 0.15, 1.5, 12]}, "b": {"300 K": [0.0036, 0.036, 0.35, 2.6], "600 K": [0.003, 0.03, 0.29, 2.4], "900 K": [0.0027, 0.027, 0.27, 2.5]}, "c": {"300 K": [0.039, 0.39, 3.9, 35], "600 K": [0.036, 0.36, 3.6, 33], "900 K": [0.032, 0.32, 3.2, 29]}}, "fermi_level_below_the_valence_band_top_eV": {"300 K": [-0.11, -0.05, 0.01, 0.14], "600 K": [-0.29, -0.17, -0.04, 0.12], "900 K": [-0.49, -0.31, -0.13, 0.09]}, "conductivity_mass_in_electron_masses": {"300 K": [1.3, 1.3, 1.3, 1.6], "600 K": [1.5, 1.5, 1.5, 1.7], "900 K": [1.7, 1.7, 1.7, 2.0]}, "seebeck_mass_in_electron_masses": {"300 K": [2.3, 2.3, 2.3, 2.3], "600 K": [2.3, 2.3, 2.3, 2.3], "900 K": [2.3, 2.3, 2.3, 2.2]}, "highest_power_factor_over_relaxation_time_1e10_W_per_m_K2_s": {"300 K": 11, "600 K": 25, "900 K": 37}, "doping_at_that_power_factor_per_cm3": {"300 K": 2e+20, "600 K": 6e+20, "900 K": 9e+20}, "seebeck_coefficient_at_that_power_factor_microvolt_per_K": {"300 K": 148, "600 K": 157, "900 K": 169}, "gap_of_these_bands_eV": 3.47}, "structure": {"cell": {"a": 5.342, "b": 4.349, "c": 7.773}, "sites": [["Te", "2a", 0, 0.1172, 0], ["Te", "2b", 0.5, 0.2818, 0.3622], ["O", "2a", 0, 0.2174, 0.2323], ["O", "2b", 0.5, 0.3068, 0.921], ["O", "4c", 0.2494, 0.2017, 0.5375]], "relaxed_in": "r²SCAN+rVV10", "starting_structure": "a calculated one from the Alexandria database"}, "ground_state": {"method": "r²SCAN+rVV10", "program": "dft", "energy_above_hull_meV_per_atom": 41, "magnetic_order": "none"}, "notes_on_the_results": {"notes": ["The bands have a gap of 3.47 eV, against a gap of 3.52 eV without spin–orbit coupling.", "Within 0.3 eV of their top, the valence bands have maxima at a point near k = (0.5, 0.17, 0) (2 valleys, in one spin–orbit branch) and at the zone-boundary point k = (0.5, 0, 0) (one valley, in one spin–orbit branch, 0.01 eV lower). Here k is in the reciprocal axes of the conventional cell. Valleys with a barrier of under 15 meV between them count as one. Where the coupling parts the spins, a valley that is named for a point may lie beside it.", "The remaining notes are on the crystal's structure and ground state.", "The crystal lies 41 meV per atom above another structure of this formula, a measured one (COD 1530871) in space group P4_32_12, whose strongest bonds, judged by their lengths, form a three-dimensional network."]}, "run_times": {"this_property": ["r²SCAN single point, 2 runs (12 atoms): 7 s (48 k-points) and 18 s (224 k-points) on 4 vCPUs (AMD EPYC).", "r²SCAN single point with band energies, 2 runs (12 atoms, 48 k-points): 12 s (bands at 31 k-points) and 18 s (bands at 88 k-points) on 4 vCPUs (AMD EPYC).", "r²SCAN+SOC single point with band energies, 3 runs (12 atoms, 48 k-points): from 11 s (bands at 52 k-points) to 73 s (bands at 170 k-points) on 16 vCPUs, summing to 99 s.", "BoltzTraP2, band interpolation and Boltzmann transport (12 atoms, 20 bands, 278 irreducible k-points): 9 s on 4 vCPUs (AMD EPYC).", "BoltzTraP2, band interpolation and search for valleys (12 atoms, 20 bands, 278 irreducible k-points): 3 s on 4 vCPUs (AMD EPYC).", "Together these used 31 vCPU-minutes."]}}